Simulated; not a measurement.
{"formula": "Sn2SeS", "space_group": "P2_1/m", "property": "phonon spectrum", "method": {"name": "harmonic phonons by finite displacements in r²SCAN+rVV10", "program": "The DFT code for the forces and phonopy 4.13 for the interpolation, with our own scripts for the force constants and sums", "known_error": "In our tests of r²SCAN on insulators without moments, the highest optical frequency at Γ, without any longitudinal shift, was typically 1.3% from the measured one (91 crystals) and the entropy at 298 K 1.2% (62), with nine in ten within about 6 and 4%, but one soft polar mode was 30% too low."}, "notes": ["The force constants are from frozen waves at 8 distinct wavevectors, on a superlattice that is at least 8 Å across.", "The LO–TO splitting is from Born charges and ε∞ found by perturbation theory with r²SCAN.", "The optical frequencies at Γ are without the shift of the longitudinal modes.", "The sums over the modes are given whether or not the crystal survives to each temperature, and leave out anharmonicity and thermal expansion.", "An instability between the calculated wavevectors could be missed, as could a weak one to a uniform strain.", "The Debye temperature is that of a Debye spectrum with the same mean frequency, and can lie far from the usual one, which rests on the sound waves.", "The dispersion's lines are in the reciprocal axes of the conventional cell, and run from Γ up to the wave that doubles the primitive cell. A point with * is interpolated, which is least sure for the lowest branches, and can make a real mode imaginary. At ζ = 0 the longitudinal modes have their shift for that direction. On a superlattice under 10 Å across, a low mode with * can be off by half or more, as one was in our test of HfVGe. Here the interpolation may well make the lowest modes too soft.", "A negative frequency is an imaginary one.", "Wavevectors q are in the reciprocal axes of the conventional cell.", "The values leave out spin–orbit coupling."], "caution": "Some of these results are doubtful; see the notes after them.", "structure": {"cell": {"a": 4.536, "b": 4.039, "c": 11.308, "beta": 90.18}, "sites": [["Sn", "2e", 0.1095, 0.25, 0.3748], ["Sn", "2e", 0.3598, 0.25, 0.8895], ["Se", "2e", 0.4822, 0.25, 0.6506], ["S", "2e", 0.011, 0.25, 0.1445]], "relaxed_in": "r²SCAN+rVV10", "starting_structure": "a calculated one from the Open Quantum Materials Database"}, "values": {"has_imaginary_modes": false, "highest_frequency_cm-1": 270, "optical_frequencies_at_gamma_cm-1": [38, 41, 56, 56, 67, 68, 77, 87, 90, 127, 135, 142, 150, 154, 165, 185, 198, 202, 224, 226, 268], "highest_longitudinal_frequency_at_gamma_cm-1": 270, "frequencies_at_zone_boundary_cm-1": {"q = (0, 0, 1/2)": [24, 24, 29, 31, 40, 40, 59, 66, 74, 77, 85, 89, 128, 134, 149, 154, 162, 170, 186, 198, 213, 224, 262, 269], "q = (1/2, 0, 0)": [38, 44, 53, 54, 56, 60, 62, 63, 82, 84, 97, 99, 142, 149, 152, 160, 175, 181, 204, 208, 213, 222, 254, 267], "q = (1/2, 0, 1/2)": [39, 45, 49, 53, 56, 58, 60, 63, 86, 90, 92, 99, 149, 152, 152, 155, 173, 178, 204, 208, 217, 226, 249, 268], "q = (0, 1/2, 0)": [50, 50, 60, 60, 74, 74, 80, 80, 96, 96, 111, 111, 149, 149, 163, 163, 165, 165, 208, 208, 233, 233, 241, 241], "q = (0, 1/2, 1/2)": [50, 50, 60, 60, 74, 74, 79, 79, 97, 97, 111, 111, 148, 148, 162, 162, 167, 167, 208, 208, 234, 234, 242, 242], "q = (1/2, 1/2, 0)": [54, 54, 57, 57, 65, 65, 69, 69, 88, 88, 103, 103, 130, 130, 145, 145, 149, 149, 192, 192, 209, 209, 229, 229], "q = (1/2, 1/2, 1/2)": [56, 56, 57, 57, 63, 63, 68, 68, 89, 89, 102, 102, 131, 131, 144, 144, 154, 154, 192, 192, 211, 211, 230, 230]}, "dispersion_cm-1": {"(ζ, 0, 0)": {"ζ = 0": [0, 0, 0, 38, 41, 56, 56, 67, 68, 77, 90, 92, 127, 135, 143, 154, 165, 174, 185, 198, 203, 224, 253, 268], "ζ = 1/8*": [19, 22, 22, 41, 43, 49, 57, 66, 77, 78, 87, 91, 131, 137, 142, 157, 165, 176, 187, 200, 204, 225, 255, 266], "ζ = 1/4*": [32, 39, 40, 44, 48, 51, 58, 65, 80, 81, 89, 93, 138, 142, 143, 159, 167, 180, 194, 204, 207, 225, 257, 263], "ζ = 3/8*": [36, 43, 50, 51, 55, 57, 58, 64, 80, 84, 94, 98, 142, 146, 149, 160, 172, 181, 201, 207, 211, 223, 255, 265], "ζ = 1/2": [38, 44, 53, 54, 56, 60, 62, 63, 82, 84, 97, 99, 142, 149, 152, 160, 175, 181, 204, 208, 213, 222, 254, 267]}, "(0, ζ, 0)": {"ζ = 0": [0, 0, 0, 38, 41, 56, 57, 67, 67, 77, 87, 90, 135, 142, 150, 152, 154, 165, 198, 202, 224, 226, 236, 268], "ζ = 1/8*": [-10, 21, 37, 43, 50, 53, 66, 74, 75, 78, 79, 89, 141, 145, 151, 152, 156, 165, 199, 210, 221, 225, 238, 263], "ζ = 1/4*": [4, 40, 49, 53, 65, 69, 71, 75, 78, 87, 91, 99, 143, 151, 153, 158, 158, 166, 202, 215, 224, 226, 240, 254], "ζ = 3/8*": [34, 54, 54, 58, 70, 74, 75, 85, 90, 91, 103, 112, 145, 152, 159, 160, 164, 167, 206, 211, 228, 235, 238, 246], "ζ = 1/2": [50, 50, 60, 60, 74, 74, 80, 80, 96, 96, 111, 111, 149, 149, 163, 163, 165, 165, 208, 208, 233, 233, 241, 241]}, "(0, 0, ζ)": {"ζ = 0": [0, 0, 0, 38, 41, 56, 56, 67, 68, 77, 88, 90, 127, 135, 149, 154, 165, 165, 185, 198, 213, 224, 262, 268], "ζ = 1/8*": [7, 7, 11, 37, 40, 55, 57, 67, 69, 77, 88, 90, 127, 135, 149, 154, 164, 167, 185, 198, 213, 224, 262, 268], "ζ = 1/4*": [14, 14, 22, 35, 37, 52, 58, 66, 71, 78, 87, 90, 128, 134, 149, 154, 163, 168, 185, 198, 213, 224, 262, 268], "ζ = 3/8*": [20, 21, 31, 33, 34, 47, 58, 66, 73, 78, 85, 90, 128, 134, 149, 154, 162, 169, 185, 198, 213, 224, 262, 269], "ζ = 1/2": [24, 24, 29, 31, 40, 40, 59, 66, 74, 77, 85, 89, 128, 134, 149, 154, 162, 170, 186, 198, 213, 224, 262, 269]}}, "density_of_states": {"bin_width_cm-1": 20, "percent_of_modes": [1, 4, 14, 15, 13, 3, 2, 18, 5, 2, 11, 8, 4, 1]}, "mean_frequency_cm-1": 128, "mean_frequency_by_element_cm-1": {"Sn": 92, "Se": 126, "S": 201}, "debye_temperature_of_the_mean_frequency_K": 245, "widest_gap_cm-1": 14, "branch_groups": [{"branches": 12, "range_cm-1": [0, 113], "kinetic_energy_percent": {"Sn": 76, "Se": 17}}, {"branches": 12, "range_cm-1": [127, 270], "kinetic_energy_percent": {"S": 43, "Se": 33, "Sn": 24}}], "zero_point_energy_meV_per_atom": 23.8, "vibrational_free_energy_meV_per_atom": {"50 K": 22, "100 K": 16, "200 K": -11, "298 K": -49, "600 K": -209, "1000 K": -481}, "vibrational_entropy_J_per_K_mol_atoms": {"50 K": 7.4, "100 K": 17.8, "200 K": 32.3, "298 K": 41.7, "600 K": 58.8, "1000 K": 71.5}, "isochoric_heat_capacity_J_per_K_mol_atoms": {"50 K": 11.1, "100 K": 18.5, "200 K": 22.9, "298 K": 24.0, "600 K": 24.7, "1000 K": 24.9}, "isochoric_specific_heat_at_298_K_J_per_g_K": 0.275, "mean_on_site_force_constant_N_per_m": {"Sn": 78, "Se": 84, "S": 82}, "rms_displacement_along_one_axis_at_298_K_Å": null, "rms_displacement_along_one_axis_at_0_K_Å": null, "rms_displacement_by_axis_at_298_K_Å": null}, "ground_state": {"method": "r²SCAN+rVV10", "program": "dft", "energy_above_hull_meV_per_atom": 4, "magnetic_order": "none"}, "notes_on_the_results": {"notes": ["No mode is imaginary at the wavevectors that were calculated. Between them the interpolation dips to 12i cm⁻¹ in a few modes, which is probably its own error. Calculated directly at q = (0, 1/5, 0), where it gave 12i, the lowest mode is 31 cm⁻¹.", "The zone's boundary is listed only where a wave doubles the cell. The softest mode there has 72% of its kinetic energy on Sn, 18% on Se and 10% on S, and moves the atoms mostly along b.", "The displacements are unsettled and may be far off, and the sums at 50 to 200 K are less sure than the rest, since they rest on the longest waves, which the interpolation makes too soft.", "The remaining notes are on the crystal's structure and ground state.", "At its size, the gap in r²SCAN+rVV10 is typically 20 to 40% too narrow, by our tests, and can be under half the real one."]}, "run_times": {"this_property": ["r²SCAN+rVV10 single point, 72 runs: from 9 s (8 atoms, 288 k-points) to 2.2 min (40 atoms, 60 k-points) on 16 vCPUs, summing to 36 min.", "r²SCAN DFPT permittivity and Born charges with their ground state (8 atoms, 100 k-points, 440-point k-mesh for the density and further k-points of its own for the field's response): 2.5 min on 16 vCPUs (AMD EPYC).", "phonopy, phonon spectrum and thermal properties from given force constants (8 atoms): 2 s on 4 vCPUs (AMD EPYC).", "phonopy, phonon density of states from given force constants (8 atoms): 1 s on 4 vCPUs (AMD EPYC).", "phonopy, phonon dispersion from given force constants (8 atoms): 1 s on 4 vCPUs (AMD EPYC).", "Together these used 10 vCPU-hours."]}}